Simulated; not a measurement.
{"formula": "Cd2GeO4", "space_group": "Pnma", "property": "relaxed structure and ground state", "method": {"name": "r²SCAN+rVV10", "program": "dft", "in_general": "The crystal is relaxed with density functional theory in a plane-wave PAW code, using r²SCAN+rVV10, with spin. That is r²SCAN, a meta-GGA functional, with the nonlocal rVV10 term for dispersion forces. DFT starts from a learned potential's guess (PET-MAD or PET-OMat) where that lies near the starting structure, and from the starting structure too where the guess goes far. A few collinear magnetic orders are tried wherever a moment survives, and the relaxation keeps the starting symmetry unless such an order lowers it. All this is at 0 K, for perfectly ordered crystals, without zero-point energy, spin–orbit coupling or a Hubbard U."}, "values": {"volume_Å3_per_atom": 13.58, "density_g_per_cm3": 6.31, "formation_energy_eV_per_atom": -1.609, "cohesive_energy_eV_per_atom": 4.2, "band_gap_eV": 1.72, "least_direct_gap_eV": 1.72, "magnetic_order": "none"}, "structure": {"cell": {"a": 11.107, "b": 6.573, "c": 5.21}, "sites": [["Cd", "4a", 0, 0, 0], ["Cd", "4c", 0.2197, 0.25, 0.4875], ["Ge", "4c", 0.4012, 0.25, 0.9331], ["O", "4c", 0.0475, 0.25, 0.7108], ["O", "4c", 0.4039, 0.25, 0.267], ["O", "8d", 0.1659, 0.5386, 0.2792]], "relaxed_in": "r²SCAN+rVV10", "starting_structure": "a measured one from the Crystallography Open Database", "before_relaxation": {"space_group": "Pnma", "cell": {"a": 11.12, "b": 6.57, "c": 5.19}, "sites": [["Cd", "4a", 0, 0, 0], ["Cd", "4c", 0.221, 0.25, 0.478], ["Ge", "4c", 0.4, 0.25, 0.93], ["O", "4c", 0.041, 0.25, 0.706], ["O", "4c", 0.4, 0.25, 0.254], ["O", "8d", 0.164, 0.528, 0.276]]}}, "measured": ["Measured at an unlisted temperature: a = 11.120 Å, b = 6.570 Å and c = 5.190 Å (Kristallografiya 17, 217, 1972; COD 1525661). The relaxed volume is 0.3% larger. In the measured cell, the relaxed fractional coordinates put every atom within 0.08 Å of its measured place."], "notes_on_the_results": {"notes": ["Relaxed Cd₂GeO₄: space group Pnma, 28 atoms in the primitive cell, 13.58 Å³ per atom, 6.31 g/cm³", "Neighbours: Cd1 has 6 O (2 at 2.29, 2 at 2.30 and 2 at 2.36 Å) [CdO₆ octahedron, angles 72 to 108°]. Cd2 has 6 O at 2.24 to 2.42 Å [CdO₆ octahedron, angles 70 to 114°]. Ge has 4 O (1 at 1.74, 2 at 1.77 and 1 at 1.79 Å) [GeO₄ tetrahedron, angles 101 to 117°]. O1 has 1 Ge at 1.79 Å and 3 Cd (1 at 2.24 and 2 at 2.29 Å). O2 has 1 Ge at 1.74 Å and 3 Cd (2 at 2.30 and 1 at 2.35 Å). O3 has 1 Ge at 1.77 Å and 3 Cd (1 at 2.27, 1 at 2.36 and 1 at 2.42 Å). The shortest Cd–Ge distance is 3.00 Å and Cd–Cd 3.29 Å.", "Formation energy: −1.609 eV per atom, from hcp Cd (space group P6_3/mmc), Ge (space group Fd-3m) and O₂ molecules.", "Magnetism: no moments survive from a start with parallel spins.", "Band gap (r²SCAN+rVV10): 1.72 eV, direct, at Γ."]}, "run_times": {"this_calculation": ["The learned potential PET-MAD, first guess at the structure, which DFT may not use (28 atoms): 11 s on 4 vCPUs (AMD EPYC).", "r²SCAN+rVV10 single point, 2 runs (28 atoms): 7 s (24 k-points, spin-polarised) and 9 s (108 k-points) on 16 vCPUs (AMD EPYC).", "r²SCAN+rVV10 relaxation (28 atoms, 24 k-points, 5 steps): 18 s on 4 vCPUs (AMD EPYC 9R45).", "r²SCAN+rVV10 single point with band energies, 2 runs (28 atoms, 24 k-points): 11 s (bands at 4 k-points) and 22 s (bands at 54 k-points) on 4 vCPUs (AMD EPYC 9R45).", "Together these used 8.4 vCPU-minutes."]}}